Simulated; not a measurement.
{"series": "Wet etching of Si(NHSiH₃)(OSiH₃)(OH)–NHSiH₃, with 3 further water molecules", "what_changes": "the etchant", "about": "These values are gathered from the members' own records, and the series may have further members that aren't given here. A pair of members is compared in the methods that have both. The methods disagree on it if two put it in opposite orders, each by more than any stated margin, and it's otherwise too close to tell if one is within that margin. Signs are counted likewise. A percentage is null where the mean size is within the margin. Agreement between methods doesn't show that they're right.", "quantities": [{"quantity": "the free-energy barrier at 25 °C, in kJ/mol, as the largest rise from the separate reactants, their complex or an intermediate", "methods_and_checks": ["Each cluster is a free molecule, whose name gives the bond that breaks after a dash, or as atoms 1 and 2 of its SMILES, and one step's rate isn't a film's etch rate. The functionals' values are def2-TZVPD single points by PySCF 2.15.1, in SMD water unless another continuum is named, on B3LYP-D4's structures, which a learned potential proposed, and with B3LYP-D4's vibrations. Any CCSD(T) is Psi4 1.11's DLPNO, with MP2's correction to the basis limit and ωB97M-V's solvation. The separate reactants are the cluster alone, and the etchant with its waters, each at 1 mol/L but for water, which is pure. Every method's barrier is along the path whose top is the lowest found by ωB97M-V, though it may start from a minimum beside that path, and every method's highest free energy is on that same path, which needn't be the lowest by the other methods. These calculations missed their check against measurements. ωB97M-V's barriers are 13 kJ/mol (17%) off on average for molecules in water, and order 49 of 53 clearly different pairs rightly, but its differences are about as far off as the measured ones are large. Against films' etch rates it's 27 kJ/mol (30%) off for Si, Ge and their compounds, and 44 (54%) too low for metals' oxides. It orders only 24 of 35 clear pairs of films rightly, and wrongly makes nitride faster than silica in dilute HF, and Ge slower than Si in H₂O₂.", {"for": ["OH⁻", "H₃O⁺ (hydrolysis)", "water, helped by H₃PO₄"], "about": "Water's own path also runs in such a bath, so a barrier above water's doesn't mean that this etchant slows the step."}, {"for": ["HF with H₃O⁺"], "about": "The etchant's parts start together, and the cost of bringing them together from a dilute bath is left out."}], "members": [{"member": "water", "note": "Associative.", "ωB97M-V": 86.7, "PBE0-D3(BJ)": 79.6, "r²SCAN-D4": 71.7, "LC-ωPBE-D3(BJ)": 84.6, "ωB97M-V in C-PCM": 94.4}, {"member": "OH⁻", "note": "Associative.", "ωB97M-V": 39.8, "PBE0-D3(BJ)": 45.7, "r²SCAN-D4": 39.6, "LC-ωPBE-D3(BJ)": 47.0, "ωB97M-V in C-PCM": 37.0}, {"member": "H₃O⁺ (hydrolysis)", "note": "Associative.", "ωB97M-V": 51.1, "PBE0-D3(BJ)": 53.4, "r²SCAN-D4": 50.6, "LC-ωPBE-D3(BJ)": 51.1, "ωB97M-V in C-PCM": 52.3}, {"member": "HF", "note": "Associative.", "ωB97M-V": 51.8, "PBE0-D3(BJ)": 54.0, "r²SCAN-D4": 48.2, "LC-ωPBE-D3(BJ)": 52.5, "ωB97M-V in C-PCM": 56.3}, {"member": "F⁻", "note": "Associative.", "ωB97M-V": 67.2, "PBE0-D3(BJ)": 65.7, "r²SCAN-D4": 50.8, "LC-ωPBE-D3(BJ)": 73.3, "ωB97M-V in C-PCM": 63.1}, {"member": "HF₂⁻", "note": "Associative.", "ωB97M-V": 52.7, "PBE0-D3(BJ)": 56.6, "r²SCAN-D4": 48.4, "LC-ωPBE-D3(BJ)": 60.8, "ωB97M-V in C-PCM": 54.5}, {"member": "HF with H₃O⁺", "note": "Associative. Its zero leaves out the coming together of HF and H₃O⁺ from a dilute bath, whose free energy is +21 kJ/mol by ωB97M-V at 1 mol/L, from three waters round each.", "ωB97M-V": 26.6, "PBE0-D3(BJ)": 34.0, "r²SCAN-D4": 29.4, "LC-ωPBE-D3(BJ)": 32.6, "ωB97M-V in C-PCM": 21.1}, {"member": "H₃PO₄", "note": "Associative.", "ωB97M-V": 45.0, "PBE0-D3(BJ)": 44.9, "r²SCAN-D4": 43.6, "LC-ωPBE-D3(BJ)": 44.9, "ωB97M-V in C-PCM": 43.0}, {"member": "water, helped by H₃PO₄", "note": "Associative. Its record lists a doubt.", "ωB97M-V": 51.2, "PBE0-D3(BJ)": 51.5, "r²SCAN-D4": 47.9, "LC-ωPBE-D3(BJ)": 51.2, "ωB97M-V in C-PCM": 56.2}], "agreement": {"margin": 4.0, "all methods": {"on_each_member's_sign": {"agree": 9, "disagree": 0}, "on_each_pair's_order": {"agree": 25, "disagree": 0, "too_close_to_tell": 11}}, "PBE0-D3(BJ) against ωB97M-V": {"on_each_member's_sign": {"agree": 9, "disagree": 0}, "on_each_pair's_order": {"agree": 29, "disagree": 0, "too_close_to_tell": 7}, "mean_difference": 1.48, "mean_absolute_difference_as_percent_of_the_mean_size": 6.5, "mean_absolute_difference_in_changes_between_members_as_percent_of_their_mean_size": 26.6}, "r²SCAN-D4 against ωB97M-V": {"on_each_member's_sign": {"agree": 9, "disagree": 0}, "on_each_pair's_order": {"agree": 25, "disagree": 0, "too_close_to_tell": 11}, "mean_difference": -4.66, "mean_absolute_difference_as_percent_of_the_mean_size": 10.1, "mean_absolute_difference_in_changes_between_members_as_percent_of_their_mean_size": 38.7}, "LC-ωPBE-D3(BJ) against ωB97M-V": {"on_each_member's_sign": {"agree": 9, "disagree": 0}, "on_each_pair's_order": {"agree": 29, "disagree": 0, "too_close_to_tell": 7}, "mean_difference": 2.88, "mean_absolute_difference_as_percent_of_the_mean_size": 6.4, "mean_absolute_difference_in_changes_between_members_as_percent_of_their_mean_size": 23.9}, "ωB97M-V in C-PCM against ωB97M-V": {"on_each_member's_sign": {"agree": 9, "disagree": 0}, "on_each_pair's_order": {"agree": 30, "disagree": 0, "too_close_to_tell": 6}, "mean_difference": 0.644, "mean_absolute_difference_as_percent_of_the_mean_size": 7.3, "mean_absolute_difference_in_changes_between_members_as_percent_of_their_mean_size": 29.1}}}, {"quantity": "the path's highest free energy above the separate reactants at 25 °C, in kJ/mol", "methods_and_checks": ["Each cluster is a free molecule, whose name gives the bond that breaks after a dash, or as atoms 1 and 2 of its SMILES, and one step's rate isn't a film's etch rate. The functionals' values are def2-TZVPD single points by PySCF 2.15.1, in SMD water unless another continuum is named, on B3LYP-D4's structures, which a learned potential proposed, and with B3LYP-D4's vibrations. Any CCSD(T) is Psi4 1.11's DLPNO, with MP2's correction to the basis limit and ωB97M-V's solvation. The separate reactants are the cluster alone, and the etchant with its waters, each at 1 mol/L but for water, which is pure. Every method's barrier is along the path whose top is the lowest found by ωB97M-V, though it may start from a minimum beside that path, and every method's highest free energy is on that same path, which needn't be the lowest by the other methods. These calculations missed their check against measurements. ωB97M-V's barriers are 13 kJ/mol (17%) off on average for molecules in water, and order 49 of 53 clearly different pairs rightly, but its differences are about as far off as the measured ones are large. Against films' etch rates it's 27 kJ/mol (30%) off for Si, Ge and their compounds, and 44 (54%) too low for metals' oxides. It orders only 24 of 35 clear pairs of films rightly, and wrongly makes nitride faster than silica in dilute HF, and Ge slower than Si in H₂O₂.", {"for": ["OH⁻", "H₃O⁺ (hydrolysis)", "water, helped by H₃PO₄"], "about": "Water's own path also runs in such a bath, so a barrier above water's doesn't mean that this etchant slows the step."}, {"for": ["HF with H₃O⁺"], "about": "The etchant's parts start together, and the cost of bringing them together from a dilute bath is left out."}], "members": [{"member": "water", "ωB97M-V": 86.7, "PBE0-D3(BJ)": 79.6, "r²SCAN-D4": 71.7, "LC-ωPBE-D3(BJ)": 84.6, "ωB97M-V in C-PCM": 94.4}, {"member": "OH⁻", "ωB97M-V": 39.2, "PBE0-D3(BJ)": 44.5, "r²SCAN-D4": 35.3, "LC-ωPBE-D3(BJ)": 47.0, "ωB97M-V in C-PCM": 35.3}, {"member": "H₃O⁺ (hydrolysis)", "ωB97M-V": 51.1, "PBE0-D3(BJ)": 53.4, "r²SCAN-D4": 50.6, "LC-ωPBE-D3(BJ)": 51.1, "ωB97M-V in C-PCM": 52.3}, {"member": "HF", "ωB97M-V": 51.8, "PBE0-D3(BJ)": 54.0, "r²SCAN-D4": 48.2, "LC-ωPBE-D3(BJ)": 52.5, "ωB97M-V in C-PCM": 56.3}, {"member": "F⁻", "ωB97M-V": 67.2, "PBE0-D3(BJ)": 65.7, "r²SCAN-D4": 50.8, "LC-ωPBE-D3(BJ)": 73.3, "ωB97M-V in C-PCM": 63.1}, {"member": "HF₂⁻", "ωB97M-V": 52.7, "PBE0-D3(BJ)": 56.6, "r²SCAN-D4": 48.4, "LC-ωPBE-D3(BJ)": 60.8, "ωB97M-V in C-PCM": 54.5}, {"member": "HF with H₃O⁺", "ωB97M-V": 26.6, "PBE0-D3(BJ)": 34.0, "r²SCAN-D4": 29.4, "LC-ωPBE-D3(BJ)": 32.6, "ωB97M-V in C-PCM": 21.1}, {"member": "H₃PO₄", "ωB97M-V": 45.0, "PBE0-D3(BJ)": 44.9, "r²SCAN-D4": 43.6, "LC-ωPBE-D3(BJ)": 44.9, "ωB97M-V in C-PCM": 43.0}, {"member": "water, helped by H₃PO₄", "ωB97M-V": 51.2, "PBE0-D3(BJ)": 51.5, "r²SCAN-D4": 47.9, "LC-ωPBE-D3(BJ)": 51.2, "ωB97M-V in C-PCM": 56.2}], "agreement": {"margin": 4.0, "all methods": {"on_each_member's_sign": {"agree": 9, "disagree": 0}, "on_each_pair's_order": {"agree": 25, "disagree": 0, "too_close_to_tell": 11}}, "PBE0-D3(BJ) against ωB97M-V": {"on_each_member's_sign": {"agree": 9, "disagree": 0}, "on_each_pair's_order": {"agree": 29, "disagree": 0, "too_close_to_tell": 7}, "mean_difference": 1.41, "mean_absolute_difference_as_percent_of_the_mean_size": 6.4, "mean_absolute_difference_in_changes_between_members_as_percent_of_their_mean_size": 26.0}, "r²SCAN-D4 against ωB97M-V": {"on_each_member's_sign": {"agree": 9, "disagree": 0}, "on_each_pair's_order": {"agree": 26, "disagree": 0, "too_close_to_tell": 10}, "mean_difference": -5.07, "mean_absolute_difference_as_percent_of_the_mean_size": 10.9, "mean_absolute_difference_in_changes_between_members_as_percent_of_their_mean_size": 37.2}, "LC-ωPBE-D3(BJ) against ωB97M-V": {"on_each_member's_sign": {"agree": 9, "disagree": 0}, "on_each_pair's_order": {"agree": 29, "disagree": 0, "too_close_to_tell": 7}, "mean_difference": 2.94, "mean_absolute_difference_as_percent_of_the_mean_size": 6.6, "mean_absolute_difference_in_changes_between_members_as_percent_of_their_mean_size": 24.3}, "ωB97M-V in C-PCM against ωB97M-V": {"on_each_member's_sign": {"agree": 9, "disagree": 0}, "on_each_pair's_order": {"agree": 30, "disagree": 0, "too_close_to_tell": 6}, "mean_difference": 0.522, "mean_absolute_difference_as_percent_of_the_mean_size": 7.6, "mean_absolute_difference_in_changes_between_members_as_percent_of_their_mean_size": 29.6}}}, {"quantity": "the free energy of the whole reaction with the neutral reagent, between separate molecules with no explicit water at 25 °C, in kJ/mol", "methods_and_checks": ["Each cluster is a free molecule, whose name gives the bond that breaks after a dash, or as atoms 1 and 2 of its SMILES, and one step's rate isn't a film's etch rate. The functionals' values are def2-TZVPD single points by PySCF 2.15.1, in SMD water unless another continuum is named, on B3LYP-D4's structures, which a learned potential proposed, and with B3LYP-D4's vibrations. Any CCSD(T) is Psi4 1.11's DLPNO, with MP2's correction to the basis limit and ωB97M-V's solvation. The separate reactants are the cluster alone, and the etchant with its waters, each at 1 mol/L but for water, which is pure.", "Against eight measured equilibria, ωB97M-V's net reactions are 28 kJ/mol (109%) too favourable for the four in which HF replaces a borate's OH, and 6 (47%) off on average for the rest.", {"for": ["HF"], "about": "Against the NBS tables (Wagman et al., J. Phys. Chem. Ref. Data 11, Suppl. 2, 1982), ωB97M-V in SMD hydrates a lone HF 14 kJ/mol (43%) too weakly, and a water 4 kJ/mol (16%) too strongly, which by itself makes the side with HF too high."}], "members": [{"member": "water", "ωB97M-V": -36.0, "PBE0-D3(BJ)": -32.2, "r²SCAN-D4": -39.4, "LC-ωPBE-D3(BJ)": -29.6, "CCSD(T)": -36.0, "ωB97M-V in C-PCM": -40.9}, {"member": "HF", "ωB97M-V": -69.6, "PBE0-D3(BJ)": -64.3, "r²SCAN-D4": -74.9, "LC-ωPBE-D3(BJ)": -61.7, "CCSD(T)": -70.7, "ωB97M-V in C-PCM": -71.9}, {"member": "H₃PO₄", "ωB97M-V": -32.7, "PBE0-D3(BJ)": -29.1, "r²SCAN-D4": -32.7, "LC-ωPBE-D3(BJ)": -31.1, "CCSD(T)": -32.0, "ωB97M-V in C-PCM": -32.4}], "agreement": {"margin": 4.0, "all methods": {"on_each_member's_sign": {"agree": 3, "disagree": 0}, "on_each_pair's_order": {"agree": 2, "disagree": 0, "too_close_to_tell": 1}}, "PBE0-D3(BJ) against ωB97M-V": {"on_each_member's_sign": {"agree": 3, "disagree": 0}, "on_each_pair's_order": {"agree": 2, "disagree": 0, "too_close_to_tell": 1}, "mean_difference": 4.23, "mean_absolute_difference_as_percent_of_the_mean_size": 9.2, "mean_absolute_difference_in_changes_between_members_as_percent_of_their_mean_size": 4.6}, "r²SCAN-D4 against ωB97M-V": {"on_each_member's_sign": {"agree": 3, "disagree": 0}, "on_each_pair's_order": {"agree": 2, "disagree": 0, "too_close_to_tell": 1}, "mean_difference": -2.9, "mean_absolute_difference_as_percent_of_the_mean_size": 6.3, "mean_absolute_difference_in_changes_between_members_as_percent_of_their_mean_size": 14.4}, "LC-ωPBE-D3(BJ) against ωB97M-V": {"on_each_member's_sign": {"agree": 3, "disagree": 0}, "on_each_pair's_order": {"agree": 2, "disagree": 0, "too_close_to_tell": 1}, "mean_difference": 5.3, "mean_absolute_difference_as_percent_of_the_mean_size": 11.5, "mean_absolute_difference_in_changes_between_members_as_percent_of_their_mean_size": 17.1}, "CCSD(T) against ωB97M-V": {"on_each_member's_sign": {"agree": 3, "disagree": 0}, "on_each_pair's_order": {"agree": 2, "disagree": 0, "too_close_to_tell": 1}, "mean_difference": -0.133, "mean_absolute_difference_as_percent_of_the_mean_size": 1.3, "mean_absolute_difference_in_changes_between_members_as_percent_of_their_mean_size": 4.9}, "ωB97M-V in C-PCM against ωB97M-V": {"on_each_member's_sign": {"agree": 3, "disagree": 0}, "on_each_pair's_order": {"agree": 2, "disagree": 0, "too_close_to_tell": 1}, "mean_difference": -2.3, "mean_absolute_difference_as_percent_of_the_mean_size": 5.4, "mean_absolute_difference_in_changes_between_members_as_percent_of_their_mean_size": 14.1}}}]}